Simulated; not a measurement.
{"formula": "Rb4SiSe4", "space_group": "P4_2/nmc", "property": "band gap", "method": {"name": "HSE06, without phonons or spin–orbit coupling, but for the values that name the coupling", "program": "dft", "known_error": "In our tests on 150 semiconductors to which it gave 1 to 4 eV, HSE06 missed the measured gap by 0.3 eV on average, and was up to about 1 eV too narrow in ionic ones."}, "notes": ["In our tests on 16 gaps under 4 eV, HSE06 with the coupling was 0.2 eV narrower than measured on average, and it can be 1 eV narrower in an ionic crystal."], "caution": "The crystal's structure or ground state is in some doubt; see the notes after the results.", "values": {"band_gap_eV": 3.17, "gap_type": "direct", "valence_top_at": "Γ", "conduction_bottom_at": "Γ", "least_direct_gap_eV": 3.17, "band_gap_with_spin_orbit_eV": 3.11}, "structure": {"origin_choice": 2, "cell": {"a": 9.406, "c": 7.09}, "sites": [["Rb", "8g", 0.25, 0.026, 0.5916], ["Si", "2a", 0.75, 0.25, 0.75], ["Se", "8g", 0.25, 0.5465, 0.0725]], "relaxed_in": "r²SCAN+rVV10", "starting_structure": "a calculated one from the Alexandria database"}, "ground_state": {"method": "r²SCAN+rVV10", "program": "dft", "energy_above_hull_meV_per_atom": 20, "band_gap_eV": 2.6, "magnetic_order": "none"}, "notes_on_the_results": {"notes": ["The gap with spin–orbit coupling is HSE06's, less the 0.06 eV that the coupling takes from the gap in r²SCAN on this structure.", "The remaining notes are on the crystal's structure and ground state.", "The crystal lies 20 meV per atom above another structure of this formula, one built by analogy with a form of Cs₄SiSe₄, in space group P-43n."]}, "run_times": {"this_property": ["HSE06 single point with band energies (18 atoms, 16 k-points, bands at 2 k-points): 21 s on 32 vCPUs (AMD EPYC).", "r²SCAN single point, 2 runs (18 atoms): 16 s (16 k-points) and 32 s (72 k-points) on 4 vCPUs (Intel Xeon).", "r²SCAN single point with band energies (18 atoms, 16 k-points, bands at 27 k-points): 12 s on 16 vCPUs (Intel Xeon).", "r²SCAN single point with band energies (18 atoms, 16 k-points, bands at 7 k-points): 22 s on 4 vCPUs (Intel Xeon).", "r²SCAN+SOC single point with band energies (18 atoms, 16 k-points, with a search for the band edges over many further k-points): 40 s on 16 vCPUs (Intel Xeon).", "Together these used 30 vCPU-minutes.", "Of these, the runs added for a study of the band edges with spin–orbit coupling (methods run: r²SCAN, r²SCAN+SOC) used 19 vCPU-minutes.", "A calculation may also rest on runs that weren't added for it."]}}